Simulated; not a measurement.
{"step": "NH2N* → NHN* + H*", "face": "Rh(111)", "about": "Part of a network of reactions for the thermal atomic layer deposition of Rh on itself. The slab was cut from the crystal at rev-vdW-DF2's lattice (a = 3.811 Å), and is 6.6 Å thick, with its lowest 50% of atoms held. In rev-vdW-DF2's tests of this slab with Cl, CO and an adatom, a finer k-mesh than the energies' moved an energy of adsorption by up to 0.01 eV (0.6%), a wider cell (where the site was the same) by 0.04 eV (2.1%), and more held layers by 0.06 eV (3.0%), where the percentages are of those energies' mean size. The clean slab has no moment in rev-vdW-DF2, but r²SCAN+rVV10 has a magnetic state that is 3 meV an atom lower, which isn't used.", "method": "Plane-wave PAW DFT in our DFT code. rev-vdW-DF2 made the structures and vibrations, from starts that learned potentials proposed, and r²SCAN+rVV10, optB88-vdW and RPBE are single points on those structures. optB88-vdW is close kin to rev-vdW-DF2, so their agreement shows little, and RPBE has no dispersion, so it binds large fragments too weakly. A star marks what is adsorbed. Each fragment is alone in its cell on a clean face, where a film that grows is crowded and rough. Energies are electronic, with no zero-point energy unless they say so. The slab is Rh64, with its lowest 32 atoms held, in a cell of 1.01 nm² by 22.5 Å, with a dipole correction. Its k-mesh is 2×2 shifted for structures and 3×3 shifted for energies, which are extrapolated from a Gaussian smearing of 0.2 eV. Each energy had a search for lower electronic states. rev-vdW-DF2's also tested for a magnet, and the other methods have spin only where it found one. Wavenumbers are with the slab held still, so by the reduced mass the stretch of a bond to one of its atoms is too low, by up to about half where that atom is much the lighter. Reactants and products are each at their lowest found, and apart, from runs that aren't among those timed here. Atoms count as bonded within 1.22 times the sum of their covalent radii plus 0.1 Å, and hollows of different stacking aren't told apart.", "search": "The learned potential PET-MAD began 18 scans and 40 guesses with the bonds half made, and refined the lowest, which it also tried at 24 other places. Another learned potential climbed from 32 copies of the lowest tops. DFT tried 4 of the lowest paths, and a lower one may exist. Moves between sites and conformers are taken to be faster than the step. One calculator jumped between all these structures, which is the likely cause of any warning on its trajectory's energy.", "known_errors": ["Against 15 barriers of small molecules on Ru, Rh, Ir and NiAl, derived from measurements (three are those of functionals that match molecular beams, one of them RPBE), the mean absolute error was 0.41 eV (46% of the mean size) in rev-vdW-DF2, 0.50 (55%) in r²SCAN+rVV10, 0.35 (39%) in optB88-vdW and 0.16 (18%) in RPBE. On average rev-vdW-DF2 put the 7 from the gas 0.56 eV (77%) too low, the 5 splittings on the surface 0.29 eV (31%) too low and the 3 recombinations 0.28 eV (22%) too high. In rev-vdW-DF2, 29 differences between them of over 0.2 eV (0.87 on average) were 58% off, and 86% had the right sign. So rev-vdW-DF2 missed our pass mark (0.2 eV and 25%, with differences under 50% off and 85% right in sign). RPBE met it. Trends between faces are barely tested. No measured case had a halogen, a precursor or a large ligand, or was on Mo or a silicide.", "A random 162 steps were searched again on PET-MAD alone, about three times as hard and from another seed. In rev-vdW-DF2 its top was over 0.1 eV lower (about 14% of a typical barrier) in 24, and that much higher in 11. Only 10 of the lower ones were converged saddles that lead to the products, and those were at most 0.5 eV lower.", "As a test of the program alone, VASP made r²SCAN+rVV10 single points on the same structures for 1099 steps of smaller fragments without spin. Its barriers differed from our DFT code's by a mean 0.004 eV (0.6% of their mean size), and by at most 0.03."], "outcome": "The top is a saddle that was converged on DFT's forces, with a negative curvature along its mode. DFT relaxations from its two sides gave the structures before and after it. Those could stop at 0.05 eV/Å, so either may be a shelf and no true minimum.", "top_above_the_reactants_eV": {"rev-vdW-DF2": 1.23, "r²SCAN+rVV10": 1.23, "optB88-vdW": 1.3, "RPBE": 1.41, "range": "0.18 eV, 14% of their mean size (0.07 eV without RPBE)"}, "reaction_energy_eV": {"rev-vdW-DF2": 0.14, "r²SCAN+rVV10": 0.08, "optB88-vdW": 0.14, "RPBE": 0.16, "range": "0.08 eV, 62% of their mean size (0.06 eV without RPBE)", "signs": "agree"}, "rates": {"about": "By transition-state theory, at kT/h over the highest in free energy of the top and the two sides, with no tunnelling, diffusion or count of equivalent paths. Where two fragments meet, a constant is per site, and is to be multiplied by both coverages. The adsorbate's atoms vibrate harmonically on a rigid slab, with imaginary modes and those under 50 cm⁻¹ raised to that, which understates the entropy of what is loosely bound.", "°C": [200, 300, 400], "forward": {"rev-vdW-DF2_zero_point_change_to_the_top_eV": -0.24, "rev-vdW-DF2_prefactor_over_the_top_at_300_°C_per_s": "5.1e+12", "log10_rate_constant_per_s": {"rev-vdW-DF2": [2.0, 3.9, 5.3], "r²SCAN+rVV10": [2.1, 4.0, 5.4], "optB88-vdW": [1.3, 3.3, 4.8], "RPBE": [0.1, 2.3, 3.9], "range": [2.0, 1.7, 1.5], "range_without_RPBE": [0.8, 0.7, 0.6]}}, "backward": {"rev-vdW-DF2_zero_point_change_to_the_top_eV": -0.09, "rev-vdW-DF2_prefactor_over_the_top_at_300_°C_per_s": "1.1e+13", "log10_rate_constant_per_s": {"rev-vdW-DF2": [2.3, 4.2, 5.6], "r²SCAN+rVV10": [1.7, 3.7, 5.2], "optB88-vdW": [1.5, 3.6, 5.1], "RPBE": [0.5, 2.8, 4.4], "range": [1.8, 1.4, 1.2], "range_without_RPBE": [0.8, 0.6, 0.5]}}}, "in_rev-vdW-DF2": {"apart": {"NH2N*": "N to 3 Rh", "H*": "H to 3 Rh", "NHN*": "N to 1 Rh (×2)"}, "along_the_path": {"before": {"eV_against_the_top_on_the_structures_mesh": -1.25, "parting_N2–H4_Å": 1.02, "bonded": "N to 3 Rh"}, "top": {"eV_against_the_top_on_the_structures_mesh": 0.0, "parting_N2–H4_Å": 1.42, "bonded": "N to 3 Rh; N to 1 Rh; H to 1 Rh"}, "after": {"eV_against_the_top_on_the_structures_mesh": -0.82, "parting_N2–H4_Å": 2.62, "bonded": "N to 3 Rh; N to 1 Rh; H to 3 Rh"}}, "at_the_top": {"bonds_to_the_slab_Å": {"N1–Rh(s)": [1.97, 2.03, 2.15], "N2–Rh(s)": [2.17], "H4–Rh(s)": [1.81]}, "own_bonds_Å": {"N1–N2": 1.32, "N2–H3": 1.03}, "bader_charge_e": -0.39, "bader_charges_e": {"N1": -0.47, "N2": -0.52, "H3": 0.41, "H4": 0.2}, "work_function_eV": {"clean": 5.43, "with_it": 5.0}, "d_band_centre_of_the_bonded_atoms_when_clean_eV": -1.77, "largest_move_of_a_slab_atom_Å": 0.14, "wavenumbers_cm-1": "1278i 179 220 241 335 452 536 632 1034 1119 1223 3247", "structure_Å": "N1 0.00 0.00 1.32; N2 -0.73 0.81 2.06; H3 -1.40 0.36 2.71; H4 -0.59 2.12 1.53; Rh(s) -1.55 0.78 0.04; Rh(s) -0.10 -1.64 0.13; Rh(s) 1.31 0.73 0.05; Rh(s) -0.14 3.11 0.08"}}, "run_times": ["a search for a fragment's poses with the learned potential PET-MAD (68 atoms): 96 s on 16 vCPUs (AMD EPYC).", "a search for a step's saddles with the learned potential PET-MAD (68 atoms): 441 s on 16 vCPUs (AMD EPYC).", "rev-vdW-DF2 search for a saddle and its ends in our DFT code, with the learned potential PET-MAD choosing the steps, 2 runs (68 atoms): 551 to 707 s each on 16 vCPUs (AMD EPYC).", "rev-vdW-DF2 relaxation of a slab in our DFT code (64 atoms): 27 s on 16 vCPUs (AMD EPYC).", "rev-vdW-DF2 single point on a slab in our DFT code, with a search for lower electronic states, 3 runs (64 to 68 atoms): 21 to 288 s each on 16 vCPUs (AMD EPYC).", "r²SCAN+rVV10 single point on a slab in our DFT code, with a search for lower electronic states, 2 runs (64 to 68 atoms): 103 to 113 s each on 16 vCPUs (AMD EPYC).", "optB88-vdW single point on a slab in our DFT code, with a search for lower electronic states, 2 runs (64 to 68 atoms): 43 to 72 s each on 16 vCPUs (AMD EPYC).", "RPBE single point on a slab in our DFT code, with a search for lower electronic states, 2 runs (64 to 68 atoms): 26 to 48 s each on 16 vCPUs (AMD EPYC).", "searches for saddles and their ends with a learned potential, and not DFT (68 atoms): 16 s on one shared H100.", "rev-vdW-DF2 force constants of an adsorbate by finite differences in our DFT code (68 atoms): 369 s on 16 vCPUs (AMD EPYC)."]}